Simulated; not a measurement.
{"formula": "C8H12MnN2O4S", "space_group": "Pmc2_1", "property": "magnetic ground state among collinear orders", "method": {"name": "r²SCAN+rVV10", "program": "dft", "known_error": "On insulators without a U in our tests, it told rightly whether a magnet has a net moment or is an antiferromagnet in 124 of 135, missed measured ordered moments by 0.4 μB on average, and gave an order to 9 of 22 that really have none. Its competing phases and elements may have used one too. Put on one zero, their energies agreed within 0.13 meV per atom in nine of ten, but about one magnetic run in fifty ended in another state."}, "notes": ["The moments are spins alone, and a site's is that within a sphere whose radius is about 0.4 of its atom's shortest bond.", "Without a U, the gap in r²SCAN+rVV10 of a compound with moments on an open d shell can be several times too narrow."], "caution": "Some of these results are doubtful; see the notes after them.", "structure": {"cell": {"a": 10.991, "b": 4.852, "c": 9.663}, "sites": [["N", "4c", 0.3374, 0.0652, 0], ["H", "2a", 0, 0.1215, 0.3566], ["H", "2a", 0, 0.3897, 0.7108], ["H", "4c", 0.1951, 0.4271, 0.1248], ["H", "4c", 0.2122, 0.1989, 0.4053], ["H", "4c", 0.2405, 0.111, 0.8181], ["H", "4c", 0.326, -0.0134, 0.6012], ["H", "4c", 0.3607, 0.2685, 0.0009], ["Mn", "2b", 0.5, 0.1445, 0.4194], ["C", "2a", 0, 0.0424, 0.9333], ["C", "2a", 0, 0.451, 0.1319], ["C", "4c", 0.1107, 0.143, 0.9818], ["C", "4c", 0.1102, 0.349, 0.0825], ["C", "4c", 0.2253, 0.0223, 0.9209], ["O", "2b", 0.5, 0.1188, 0.7422], ["O", "2b", 0.5, 0.4709, 0.5696], ["O", "4c", 0.3911, 0.4503, 0.2855], ["S", "2b", 0.5, 0.4218, 0.7218]], "relaxed_in": "r²SCAN+rVV10", "starting_structure": "a measured one from the Crystallography Open Database"}, "values": {"magnetic_order": "antiferromagnetic", "kind_of_order_is_decided_in_this_method": true, "net_moment_μB_per_formula_unit": 0.0, "site_moments_μB": {"Mn": [4.19, -4.19]}, "list_of_orders": [{"order": "the ground state's order (spins opposed in all of the Mn–Mn pairs at 4.85 Å, none at 5.03 Å and all at 10.99 Å)", "energy_meV_per_magnetic_atom": -1.8}, {"order": "spins opposed in all of the Mn–Mn pairs at 4.85 Å, none at 5.03 Å and none at 10.99 Å", "energy_meV_per_magnetic_atom": -1.7}, {"order": "spins opposed in all of the Mn–Mn pairs at 4.85 Å, half at 5.03 Å and all at 10.99 Å", "energy_meV_per_magnetic_atom": -1.6}, {"order": "spins opposed in all of the Mn–Mn pairs at 4.85 Å, half at 5.03 Å and none at 10.99 Å", "energy_meV_per_magnetic_atom": -1.6}, {"order": "parallel spins", "energy_meV_per_magnetic_atom": 0}]}, "ground_state": {"method": "r²SCAN+rVV10", "program": "dft", "energy_above_hull_meV_per_atom": 146}, "notes_on_the_results": {"notes": ["By their coarse meshes of k-points, the list's energies can be several meV off.", "Spins are opposed in all of the Mn–Mn pairs at 4.85 Å and in none at 5.03 Å. The spins form (110) layers 1.3 to 3.2 Å apart, two up and two down.", "This is the lowest state found from 12 collinear starts. The list's distances and energies, per Mn, are from rougher runs with fewer k-points, on the structure relaxed from parallel spins. With the full k-points, and relaxed only where that promised a gain, this state lies 1.8 meV per Mn below parallel spins. Relaxing this order promised next to no gain, so its structure is the one to which the parallel start relaxed. The list leaves out further states, from −1.5 up."]}}